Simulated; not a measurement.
{"material": "amorphous SiO₂/largely crystalline HfO₂ with an oxide layer of 50% Be and 50% C, at 3.6×10¹⁴ cations/cm²", "family": "thinner and thicker dipole layers between amorphous silica and largely crystalline hafnia", "design": {"dopant": "Be", "codopant": "C", "share": 50, "cations": 4}, "added_cations_1e14_per_cm2": {"Be": 1.81, "C": 1.81}, "method": "Learned potentials made this structure. NEP89 quenched the two films, and PET-MAD relaxed them, and then, with every mass set to 25 u, melted the middle of the stack at 5000 K, held it at 3200 K for 4.5 ps, cooled it to 1400 K in 9 ps and then to 100 K, and relaxed it. r²SCAN at 500 eV (PAW, Γ point, dipole correction) then relaxed it for up to 12 steps, towards 0.12 eV/Å. Atoms tagged 0 stayed where the potentials put them, and those tagged 2 moved as one body. The undoped stacks' and crystalline oxides' values were calculated beforehand in the DFT code, with the same PAW files. A threshold shift is the vacuum step of a blank, which is the same stack with a layer of HfO₂, less this stack's. In trials with C alone, at eight cations a cell, no chain of bonds joined the silica to the hafnia in 12 of 16 cells. The shift of such a cell is that of two separate faces with the oxide between them, and not of a bonded gate stack. About half of the carbon was free CO₂. The blank's layer has as many cations as this one. What HSE06 adds to the blank is taken from a blank with eight. No cell was tested for whether bonds still join the silica to the hafnia.", "check_against_measurements": "At this dose the method failed its check. With La, Al and Y, mean shifts from the blank were 0.165 V off, where predicting no shift gives 0.166, though the three came out in the measured order. From the stack with no layer, which wasn't the check's zero, they were 0.05 V off. The measured values were interpolated or scaled from other doses, and the other elements and quantities are unchecked at this one. No measured shift was compared for Be. No measured shift was compared for C.", "limits": "There is no silicon channel, gate metal or fixed charge, and the layer was put at the interface by hand. The potentials have no explicit long-range electrostatics. PET-MAD's energies favour large dipoles more than r²SCAN's do, so it probably exaggerates differences between layers. The slab's free faces can set its gap. The melt's height is fixed by an assumed volume for each oxide, which the added thickness mostly repeats.", "note": "This is one small glass. Its step scatters from glass to glass by 0.6 to 1.2 V, depending on the layer, so only the mean of many is a prediction. A state's shares are as the DFT code divides it among the atoms, and another division would give other shares.", "zero_of_the_shifts": "The blank only adds HfO₂ to HfO₂, which should shift nothing, yet its vacuum step lies 0.21 ± 0.05 V from that of the stack with no layer, for an unknown cause. So the zero of these shifts is unsure by about that much, and those from the blank were mostly more negative than the measured ones. This layer's mean shift is negative from the blank and positive from the stack with no layer, so the calculation doesn't show which way it moves a threshold.", "threshold_shift_of_all_cells_V": {"mean": -0.078, "standard_error": 0.097, "cells": 120, "mean_from_the_stack_with_no_layer": 0.145}, "r2SCAN": {"vacuum_step_hafnia_less_silica_eV": -2.537, "slab_gap_eV": 3.892, "highest_filled_state_shares": {"O": 0.94, "Si": 0.04, "Hf": 0.0, "C": 0.0, "Be": 0.02}, "lowest_empty_state_shares": {"O": 0.39, "Si": 0.0, "Hf": 0.61, "C": 0.0, "Be": 0.0}, "threshold_shift_V": 0.831, "largest_force_left_eV_per_angstrom": 0.058, "dopants": {"Be": {"effective_coordination_number": 2.92, "oxygen_bond_angstrom": 1.528, "share_of_its_oxygens_on_Si": 0.33, "share_of_its_oxygens_on_Hf": 0.5}, "C": {"effective_coordination_number": 2.84, "oxygen_bond_angstrom": 1.273, "share_of_its_oxygens_on_Si": 0.33, "share_of_its_oxygens_on_Hf": 0.5}}, "Si_O_Si_bridges": 42, "oxygens_on_one_Si": 12, "O_O_bonds": 0}, "structure_from_the_learned_potentials": {"cell_angstrom": [10.5, 10.5, 28.0], "elements": "O O O O O Si Si O Si Si Si Si O O O O O O Si O O O Si O Si Si O Si Si O O O O O O Si O O O O Si O O O O Si Si Si O O O Si Si Si O O O O O O O Si O O O Si O O Si Si O O Hf Hf O Hf Hf O Hf O O O O O Hf O O O O Hf O O Hf Hf Hf Hf Hf O Hf O O Hf Hf O O O O O O O O Hf O O Hf O Hf O O O O O Hf O O Hf O O O O O Hf O O O O Hf O Hf O O O Hf O O O C C O O Be O O Be", "tags": "1110001010101101001111000100110001011100111010110101001111011100011100002121211222111211111221211111222121112222222222212111111221222111211212221111111111", "positions_angstrom": [[7.806, 0.975, 10.067], [1.09, 7.885, 9.704], [2.572, 7.709, 13.416], [3.056, 2.138, 5.401], [9.836, 2.84, 7.694], [6.588, 8.017, 8.65], [8.357, 5.848, 11.628], [6.633, 6.939, 7.446], [2.658, 8.241, 9.425], [5.746, 5.693, 6.958], [5.695, 4.15, 11.112], [9.728, 3.36, 6.139], [9.411, 9.91, 10.734], [5.557, 1.458, 12.959], [7.892, 8.933, 8.496], [1.595, 0.778, 12.337], [4.562, 0.267, 6.568], [6.863, 2.815, 7.634], [6.376, 7.969, 11.694], [1.966, 3.171, 11.342], [5.83, 3.652, 12.744], [6.35, 7.444, 10.133], [1.737, 2.535, 6.234], [1.404, 1.349, 7.311], [3.181, 6.99, 6.814], [0.541, 6.387, 10.047], [0.522, 5.616, 8.643], [4.098, 9.515, 7.435], [7.535, 2.942, 15.571], [3.705, 9.967, 13.035], [2.936, 9.624, 8.586], [5.341, 8.984, 8.324], [10.031, 4.957, 6.264], [7.778, 1.718, 16.579], [1.696, 6.51, 6.413], [0.979, 1.877, 11.286], [3.319, 8.393, 10.881], [0.639, 3.777, 14.179], [3.284, 7.019, 8.448], [5.412, 4.876, 8.32], [2.553, 0.471, 13.638], [0.831, 1.521, 9.712], [7.091, 4.964, 11.001], [1.871, 3.975, 7.003], [1.647, 5.714, 11.055], [6.883, 3.196, 6.039], [9.642, 4.386, 14.094], [2.698, 4.605, 11.608], [3.531, 8.483, 6.312], [4.212, 4.807, 10.974], [0.426, 2.668, 5.279], [3.669, 8.429, 12.456], [5.512, 3.273, 8.434], [0.095, 1.511, 8.266], [9.503, 6.347, 10.576], [7.652, 7.146, 12.304], [3.073, 4.699, 13.172], [9.19, 4.914, 12.638], [6.562, 4.777, 5.909], [6.358, 9.548, 11.722], [7.154, 9.831, 17.587], [8.568, 10.189, 9.321], [9.449, 0.382, 8.168], [4.343, 6.039, 6.234], [8.344, 2.953, 5.431], [8.788, 0.821, 11.432], [5.648, 2.952, 10.018], [5.046, 7.566, 12.568], [0.892, 5.282, 7.104], [4.426, 1.811, 6.192], [4.299, 2.592, 7.615], [5.72, 2.302, 5.344], [7.31, 1.746, 22.291], [0.095, 2.83, 18.642], [2.058, 0.602, 22.711], [0.267, 7.97, 18.653], [3.81, 1.753, 22.291], [3.017, 8.527, 16.719], [8.976, 0.234, 17.428], [2.055, 5.856, 22.719], [0.307, 3.006, 20.712], [9.058, 8.296, 22.66], [9.082, 6.89, 18.89], [2.228, 6.753, 18.839], [3.996, 2.878, 18.508], [5.562, 0.602, 22.714], [2.356, 5.821, 15.566], [0.428, 6.714, 17.05], [10.411, 8.259, 14.727], [7.271, 2.982, 18.543], [8.883, 1.675, 18.873], [0.305, 5.531, 20.904], [3.805, 7.006, 22.288], [2.49, 3.781, 14.748], [9.058, 9.664, 21.182], [1.91, 5.267, 17.491], [7.234, 7.952, 18.468], [5.588, 4.084, 19.045], [9.032, 5.654, 17.099], [7.727, 7.08, 16.806], [9.055, 5.854, 22.721], [0.307, 1.749, 22.291], [5.559, 9.667, 21.186], [2.064, 3.816, 19.058], [5.557, 5.858, 22.718], [1.92, 9.457, 18.917], [9.021, 9.903, 15.385], [3.342, 3.849, 16.809], [7.31, 0.281, 20.893], [5.557, 3.044, 22.666], [9.058, 3.041, 22.674], [2.057, 9.67, 21.182], [2.054, 8.297, 22.654], [0.307, 8.257, 20.701], [7.308, 7.003, 22.291], [0.307, 0.284, 20.896], [9.057, 4.413, 21.199], [7.317, 3.004, 20.712], [5.554, 8.298, 22.66], [1.932, 10.146, 14.955], [3.808, 8.258, 20.702], [0.085, 9.219, 16.767], [1.878, 7.721, 15.202], [9.415, 5.546, 15.159], [9.278, 9.45, 19.008], [2.029, 10.466, 17.056], [0.293, 4.122, 17.144], [7.312, 8.253, 20.704], [3.806, 5.53, 20.905], [2.988, 1.897, 14.295], [3.811, 0.284, 20.898], [5.558, 4.418, 21.196], [2.059, 3.044, 22.666], [5.756, 1.626, 18.424], [9.008, 4.208, 18.976], [3.306, 1.194, 17.712], [0.306, 7.005, 22.288], [7.465, 4.122, 16.727], [3.835, 8.053, 18.616], [9.056, 0.597, 22.712], [5.258, 9.538, 19.078], [7.309, 5.53, 20.904], [2.055, 4.417, 21.195], [3.809, 3.006, 20.709], [8.642, 3.145, 14.46], [5.449, 7.018, 18.434], [5.845, 2.56, 13.435], [9.954, 9.102, 15.526], [9.905, 1.998, 11.691], [6.094, 2.721, 14.728], [6.58, 0.275, 12.522], [0.445, 1.217, 17.416], [7.973, 0.755, 12.784], [5.983, 0.11, 18.253]]}, "structure_after_r2SCAN": {"cell_angstrom": [10.5, 10.5, 28.0], "elements": "O O O O O Si Si O Si Si Si Si O O O O O O Si O O O Si O Si Si O Si Si O O O O O O Si O O O O Si O O O O Si Si Si O O O Si Si Si O O O O O O O Si O O O Si O O Si Si O O Hf Hf O Hf Hf O Hf O O O O O Hf O O O O Hf O O Hf Hf Hf Hf Hf O Hf O O Hf Hf O O O O O O O O Hf O O Hf O Hf O O O O O Hf O O Hf O O O O O Hf O O O O Hf O Hf O O O Hf O O O C C O O Be O O Be", "tags": "1110001010101101001111000100110001011100111010110101001111011100011100002121211222111211111221211111222121112222222222212111111221222111211212221111111111", "positions_angstrom": [[7.744, 0.938, 10.046], [1.059, 7.87, 9.713], [2.43, 7.536, 13.264], [3.056, 2.138, 5.401], [9.836, 2.84, 7.694], [6.588, 8.017, 8.65], [8.234, 5.799, 11.569], [6.633, 6.939, 7.446], [2.628, 8.234, 9.405], [5.746, 5.693, 6.958], [5.54, 4.162, 11.054], [9.728, 3.36, 6.139], [9.355, 9.885, 10.739], [5.301, 1.404, 12.516], [7.892, 8.933, 8.496], [1.479, 0.612, 12.225], [4.562, 0.267, 6.568], [6.863, 2.815, 7.634], [6.289, 7.889, 11.673], [1.829, 3.11, 11.448], [5.612, 3.606, 12.651], [6.329, 7.391, 10.106], [1.737, 2.535, 6.234], [1.404, 1.349, 7.311], [3.181, 6.99, 6.814], [0.462, 6.382, 10.041], [0.522, 5.616, 8.643], [4.098, 9.515, 7.435], [7.015, 2.642, 15.348], [3.536, 9.816, 13.148], [2.936, 9.624, 8.586], [5.341, 8.984, 8.324], [10.031, 4.957, 6.264], [7.185, 1.358, 16.274], [1.696, 6.51, 6.413], [0.87, 1.806, 11.292], [3.295, 8.393, 10.856], [0.22, 3.618, 14.186], [3.284, 7.019, 8.448], [5.412, 4.876, 8.32], [2.301, 0.302, 13.6], [0.786, 1.528, 9.716], [6.928, 4.973, 10.954], [1.871, 3.975, 7.003], [1.499, 5.673, 11.09], [6.883, 3.196, 6.039], [9.2, 4.184, 14.024], [2.55, 4.566, 11.624], [3.531, 8.483, 6.312], [4.034, 4.771, 10.942], [0.426, 2.668, 5.279], [3.589, 8.333, 12.433], [5.512, 3.273, 8.434], [0.095, 1.511, 8.266], [9.412, 6.321, 10.552], [7.571, 7.09, 12.302], [2.881, 4.652, 13.203], [8.993, 4.756, 12.53], [6.562, 4.777, 5.909], [6.206, 9.459, 11.653], [6.368, 9.541, 17.376], [8.557, 10.185, 9.307], [9.449, 0.382, 8.168], [4.343, 6.039, 6.234], [8.344, 2.953, 5.431], [8.677, 0.764, 11.438], [5.562, 2.934, 10.007], [4.96, 7.463, 12.548], [0.892, 5.282, 7.104], [4.426, 1.811, 6.192], [4.299, 2.592, 7.615], [5.72, 2.302, 5.344], [6.484, 1.414, 22.114], [-0.716, 2.496, 18.457], [1.231, 0.27, 22.533], [-0.54, 7.652, 18.492], [2.983, 1.421, 22.114], [2.402, 8.316, 16.579], [8.22, -0.127, 17.192], [1.228, 5.524, 22.541], [-0.519, 2.674, 20.535], [8.231, 7.964, 22.483], [8.225, 6.589, 18.743], [1.45, 6.438, 18.645], [3.204, 2.612, 18.359], [4.736, 0.27, 22.537], [1.697, 5.681, 15.478], [-0.439, 6.339, 17.002], [9.998, 7.984, 14.521], [6.488, 2.652, 18.359], [8.064, 1.33, 18.66], [-0.522, 5.199, 20.727], [2.979, 6.674, 22.111], [2.102, 3.616, 14.627], [8.232, 9.332, 21.005], [1.062, 4.979, 17.3], [6.434, 7.66, 18.278], [4.812, 3.764, 18.881], [8.212, 5.356, 16.96], [6.885, 6.757, 16.626], [8.229, 5.522, 22.544], [-0.52, 1.417, 22.114], [4.732, 9.335, 21.008], [1.248, 3.526, 18.878], [4.731, 5.526, 22.541], [1.128, 9.13, 18.757], [8.333, 9.366, 15.172], [2.617, 3.62, 16.674], [6.484, -0.051, 20.716], [4.73, 2.712, 22.488], [8.232, 2.709, 22.497], [1.23, 9.338, 21.005], [1.228, 7.965, 22.477], [-0.52, 7.925, 20.524], [6.482, 6.671, 22.113], [-0.52, -0.048, 20.719], [8.231, 4.081, 21.022], [6.49, 2.672, 20.535], [4.727, 7.966, 22.483], [1.477, 9.969, 14.802], [2.982, 7.926, 20.525], [-0.569, 8.88, 16.589], [1.509, 7.571, 14.92], [8.751, 5.316, 15.047], [8.466, 9.123, 18.811], [1.29, 10.177, 16.923], [-0.537, 3.776, 16.987], [6.486, 7.921, 20.527], [2.98, 5.198, 20.728], [2.68, 1.734, 14.262], [2.984, -0.048, 20.721], [4.731, 4.086, 21.019], [1.233, 2.712, 22.489], [4.976, 1.323, 18.142], [8.193, 3.882, 18.832], [2.485, 0.929, 17.643], [-0.521, 6.673, 22.111], [6.778, 3.762, 16.536], [3.062, 7.717, 18.458], [8.23, 0.265, 22.535], [4.471, 9.239, 18.891], [6.483, 5.198, 20.727], [1.228, 4.085, 21.018], [2.983, 2.674, 20.532], [8.18, 2.934, 14.317], [4.67, 6.685, 18.314], [5.515, 2.431, 13.167], [9.369, 8.711, 15.33], [9.806, 1.922, 11.722], [5.616, 2.408, 14.478], [6.398, 0.235, 12.348], [-0.332, 0.873, 17.262], [7.777, 0.689, 12.733], [5.182, -0.2, 18.025]]}, "run_times": ["melt and quench of 2 cells with the learned potential PET-MAD, 64 runs (154 atoms): 2,190 to 4,213 s each on 4 vCPUs (AMD EPYC, Intel Xeon).", "r²SCAN relaxation, 121 runs (154 atoms): 111 to 4,008 s each on 16 vCPUs (AMD EPYC, Intel Xeon).", "HSE06 single point, 4 runs (154 atoms): 328 to 388 s each on 16 vCPUs (AMD EPYC)."]}